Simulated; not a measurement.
{"property": "XPS core-level shifts at a defect", "host": "wurtzite ZnO", "formula": "ZnO", "space_group": "P6_3mc", "defect": "Na on a site of Zn next to S on a site of O", "symbol": "Na_Zn–S_O(+1)", "charge": 1, "series": ["Core-level shifts of Na in wurtzite ZnO", "Core-level shifts of S in wurtzite ZnO", "Core-level shifts of the host's atoms around a guest on a site of Zn next to S on a site of O in wurtzite ZnO"], "method": "Every value is calculated by DFT, and not measured, in the plane-wave PAW program VASP 6.6.1. The cell has 140 sites, on a lattice from r²SCAN in our DFT code, with one mean-value k-point, a cutoff of 410 eV, a finer grid for the density than usual and the PAW files Na_pv, O, S_GW and Zn. The start is the lowest state of this charge in an earlier search of many sites, shapes and spins, in r²SCAN and HSE06. Its relaxation is in the meta-GGA r²SCAN, as a closed shell. That state's bonds, charges and core levels are used to choose at most three atoms, within 5.5 Å of the defect. On that structure, r²SCAN, the screened hybrid HSE06 and the GGA PBEsol give each one's binding energy as the difference of two total energies (ΔSCF), without and with a whole core hole. Its electron leaves the cell, the valence electrons relax, and the atoms and the other core electrons are held. The hole has no spin, and there is no spin–orbit coupling. Such an energy holds a constant of the PAW file, so only its shift is given, from a reference in the same supercell. Our own code aligns each cell with the perfect one by its far atoms' core levels, and takes out the potential of a charged defect's images, as Kumagai and Oba's point charges (Phys. Rev. B 89, 195205) in the crystal's calculated static permittivity. Bader charges are from critic2, with the smooth valence density summed in the whole density's basins, so they can differ from all-electron ones. The warm-ups start from neutral atoms' density, which in a charged cell draws a harmless warning from VASP's mixer (BRMIX).", "definitions": "A positive shift is to a higher binding energy. It's that between two peaks of one sample, with one Fermi level, in the limit of few defects. A defect that moves the Fermi level also moves all the peaks together, which isn't counted. A charged defect's own potential is counted, with no screening by free carriers or by a nearby defect of the other sign. The initial-state part is from the Kohn–Sham core level in the ground state, and the screening part is the rest, which is negative where the electrons screen the hole better than at the reference. The final state is the one that an SCF with a closed shell reached, and there are no satellites, widths or intensities. Few atoms lie beside a dilute defect, so a shift doesn't show that its peak could be seen. A small v is a vacancy.", "lab_check": "This method missed its lab check, whose mark was a mean miss of 25%. On 36 shifts of a host's atom with one or two known bonds changed, r²SCAN's mean miss was 0.63 eV, or 56% of the measured shifts' mean size (59% in HSE06 and 52% in PBEsol). Of the 34 that were measured at 0.3 eV or more, it gave 33 the right sign and 1 almost no shift, but it gave the smaller shift of Si–H in silicon the wrong sign. All are lines of O, C, Si, Ge or As, so no metal's line was checked, and none was measured at a lone defect in a bulk crystal. They are of the same bond at a surface, at an interface or in a film, where its strain, screening and charge differ. Our shift was too large in 13 of the 14 where our defect was charged (mostly O–H), and too small in 15 of the 22 where it was neutral. On 6 shifts between two forms of a guest, mostly in heavily doped or implanted samples, r²SCAN's mean miss was 2.55 eV (89%), with every sign right. Most of that miss is from two shifts in SiO₂ between forms of opposite charge, which it made about 2.5 times too large.", "known_error": "In our tests in r²SCAN, a cell about twice as large moved 35 shifts at 16 charged defects by a mean 0.02 eV (1.5% of their mean size) and at most 0.08, and 12 shifts at 6 neutral ones by a mean 0.04 eV (6%) and at most 0.15, at a deep defect in silicon. A cutoff of 600 eV with harder PAW files for the light elements moved 20 shifts by a mean 0.01 eV (0.7%). Like atoms' core levels in the perfect cells differ by up to 0.04 eV, and mostly by under 0.01, so a shift of under 0.1 eV means little. Searching 61 defects again, with three times the random moves, found a lower state at 7 of their 183 stable charges (4%).", "notes": ["In our tests on a few gas molecules, the frozen core of this PAW file for S made S 2p shifts about 6% larger than all-electron ΔSCF's in PySCF."], "lines": [{"line": "Na 1s", "atom": "Na1", "which": "the defect's own Na", "neighbours_in_r²SCAN": "5 O at 2.16 to 2.72 Å, 3 Zn at 2.61 to 2.79 Å and 1 S at 2.68 Å", "Bader_charge_in_r²SCAN_e": 0.84, "against": "the line of Na_Zn(-1) in the same crystal", "shift_eV": {"r²SCAN": 1.72, "HSE06": 1.77, "PBEsol": 1.57}, "agreement_between_methods": "The three methods agree on the sign. They span 0.20 eV, or 12% of their mean size.", "parts_in_r²SCAN_eV": {"initial_state": 1.87, "screening": -0.15}, "alignment_and_images_included_in_r²SCAN_eV": 0.78, "reference_sites_in_r²SCAN": [{"neighbours": "4 O at 2.18 to 2.20 Å", "Bader_charge_e": 0.84}]}, {"line": "S 2p", "atom": "S2", "which": "the defect's own S", "neighbours_in_r²SCAN": "1 O at 1.73 Å, 2 Zn at 2.29 Å and 1 Na at 2.68 Å", "Bader_charge_in_r²SCAN_e": -0.11, "against": "the line of S_O(0) in the same crystal", "shift_eV": {"r²SCAN": 2.0, "HSE06": 2.22, "PBEsol": 1.84}, "agreement_between_methods": "The three methods agree on the sign. They span 0.38 eV, or 19% of their mean size.", "parts_in_r²SCAN_eV": {"initial_state": 2.0, "screening": 0.0}, "alignment_and_images_included_in_r²SCAN_eV": 0.33, "reference_sites_in_r²SCAN": [{"neighbours": "4 Zn at 2.24 to 2.25 Å", "Bader_charge_e": -0.98}]}, {"line": "O 1s", "atom": "O3", "which": "the O whose bonds the defect changes most, or one of several such, which is on or near a site of its own, 1.6 Å from the nearest part of the defect", "neighbours_in_r²SCAN": "1 S at 1.73 Å, 2 Zn at 2.06 to 2.08 Å and 1 Na at 2.19 Å", "Bader_charge_in_r²SCAN_e": -1.15, "against": "the line of O in the perfect crystal", "shift_eV": {"r²SCAN": 1.53, "HSE06": 1.7, "PBEsol": 1.34}, "agreement_between_methods": "The three methods agree on the sign. They span 0.36 eV, or 24% of their mean size.", "parts_in_r²SCAN_eV": {"initial_state": 1.52, "screening": 0.01}, "alignment_and_images_included_in_r²SCAN_eV": 0.41, "reference_sites_in_r²SCAN": [{"neighbours": "4 Zn at 1.97 to 1.98 Å", "Bader_charge_e": -1.27}]}], "structure_in_r²SCAN": {"shape": "One Na lies between the sites, with 5 O at 2.16 to 2.72 Å, 3 Zn at 2.61 to 2.79 Å and 1 S at 2.68 Å. One S lies 0.70 Å from a 4-fold site of O, with 1 O at 1.73 Å, 2 Zn at 2.29 Å and 1 Na at 2.68 Å. A 4-fold site of Zn is empty, 1.24 Å from the Na and 1.45 Å from the S. Those two atoms are 2.68 Å apart. Of the host's other atoms, these have drawn apart: Zn–O from 1.97 to 3.38 Å.", "largest_force_eV_per_Å": 0.03, "triplet_above_the_closed_shell_at_this_structure_and_k_point_eV": 1.9, "nearest_and_most_shifted_atoms": {"columns": "atom, x, y and z (Å from the defect's middle), Bader charge (e), and initial-state shift (eV; Na 1s, O 1s, S 2p and Zn 2p) from its own site in the perfect crystal, or for one of the defect's own atoms from its reference", "rows": ["Na1 -0.958 0.704 0.542 +0.84 +1.87", "S2 0.940 -0.820 -0.582 -0.11 +2.00", "O3 -0.762 -1.048 -0.750 -1.15 +1.52", "O4 -0.028 0.148 2.410 -1.29 -0.60", "O5 -0.068 2.274 -0.663 -1.28 -0.64", "Zn6 1.618 -2.892 0.120 +1.18 +0.91", "Zn7 1.600 -0.818 -2.780 +1.19 +0.89", "Zn8 -1.632 3.167 0.017 +1.25 +0.38", "O9 -3.163 0.119 1.987 -1.28 +0.74", "O10 -1.577 2.912 1.997 -1.28 +0.37", "Zn11 -3.702 0.347 0.168 +1.19 +1.76", "Zn12 0.052 2.043 2.776 +1.26 +0.21", "Zn13 3.399 0.301 0.183 +1.22 +1.41", "O14 -3.186 2.020 -0.561 -1.27 +0.71", "Zn15 -1.602 -0.892 2.782 +1.26 +0.33", "O16 0.018 0.209 -3.349 -1.26 +0.19", "Zn17 -1.480 -2.804 0.055 +1.28 +0.68"]}, "references": {"Na_Zn(-1)": "One Na lies on a 4-fold site of Zn, with 4 O at 2.18 to 2.20 Å.", "S_O(0)": "One S lies on a 4-fold site of O, with 4 Zn at 2.24 to 2.25 Å."}, "primitive_cell_Å": ["3.2354 0.0000 0.0000", "-1.6177 2.8020 0.0000", "0.0000 0.0000 5.2115"], "supercell_matrix": [[2, 4, -1], [1, -3, -1], [-4, -3, -1]], "nearest_image_Å": 12.4}, "run_times": ["r²SCAN relaxation in VASP, with core levels and a triplet's single point, 3 runs (140 atoms): 583 to 979 s each on 16 vCPUs (AMD EPYC).", "r²SCAN relaxation of the perfect cell in VASP, with core levels (140 atoms): 606 s on 16 vCPUs (AMD EPYC).", "r²SCAN single point in VASP, and its Bader charges in critic2, 4 runs (140 atoms): 365 to 575 s each on 16 vCPUs (AMD EPYC, Intel Xeon).", "r²SCAN single points without a core hole and with each, in VASP, from a semilocal warm-up, 4 runs (140 atoms): 590 to 1,530 s each on 16 vCPUs (AMD EPYC).", "HSE06 single point without a core hole, in VASP, from a semilocal warm-up, 4 runs (140 atoms): 999 to 1,536 s each on 16 vCPUs (AMD EPYC, Intel Xeon).", "HSE06 single point with a core hole, in VASP, from a semilocal warm-up, 6 runs (140 atoms): 1,333 to 1,996 s each on 16 vCPUs (AMD EPYC, Intel Xeon).", "PBEsol single points without a core hole and with each, in VASP, from a semilocal warm-up, 4 runs (140 atoms): 512 to 1,150 s each on 16 vCPUs (AMD EPYC, Intel Xeon).", "PBEsol single point without a core hole, in VASP, from a semilocal warm-up (140 atoms): 241 s on 16 vCPUs (AMD EPYC)."]}